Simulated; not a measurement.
{"formula": "BaPd(SO4)2", "space_group": "C2/m", "property": "large polarons", "method": {"name": "r²SCAN, by Fröhlich's model and Feynman's solution of it, from the band masses, the Born charges and the vibrations at Γ", "program": "dft", "known_error": "In our tests on six simple semiconductors and halides, the electrons' coupling lay within 20% of the value that follows from measurements in five (listed by Devreese, arXiv:cond-mat/0004497) and was half of it in CuCl (whose measured phonon we took from memory), and holes, edges of d or f bands and compounds of Pb, Bi or Po weren't tested."}, "notes": ["Masses are in electron masses, at the polar phonons' energy from each band edge, and α is the Fröhlich coupling. The model leaves out short-range forces, which can trap a carrier whatever its α.", "Here k is in the reciprocal vectors of the cell that is given.", "The remaining notes are on the crystal's structure and ground state.", "In our tests on compounds of Rh, Ir, Pd, Pt or Au with oxygen or a halogen, the gap in r²SCAN was typically 30 to 50% narrower than HSE06's, which may itself be too wide."], "values": {"electron_frohlich_coupling": 13.3, "electron_polaron_binding_meV": null, "electron_polaron_mass_m_e": null, "hole_frohlich_coupling": 13.5, "hole_polaron_binding_meV": null, "hole_polaron_mass_m_e": null, "mean_longitudinal_polar_phonon_meV": 38}, "structure": {"cell": {"a": 10.408, "b": 5.069, "c": 8.14, "beta": 118.7}, "sites": [["Ba", "2a", 0, 0, 0], ["Pd", "2c", 0, 0, 0.5], ["S", "4i", 0.406, 0, 0.232], ["O", "4i", 0.285, 0, 0.2724], ["O", "4i", 0.3637, 0, 0.0317], ["O", "8j", 0.0027, 0.2606, 0.314]], "relaxed_in": "r²SCAN", "starting_structure": "a calculated one from the Alexandria database"}, "ground_state": {"method": "r²SCAN", "program": "dft", "energy_above_hull_meV_per_atom": 25, "magnetic_order": "none"}, "notes_on_the_results": {"notes": ["ε∞ is 2.88 and ε₀ is 6.68, and 1/ε∞ − 1/ε₀, as a mean over directions, is 0.198. The longitudinal polar modes that screen most lie between 12 and 140 meV. One mean stands for them only roughly.", "Electrons, at a point near k = (0.01, 0.5, 0.5): the conductivity mass is 2.8, and α uses ⟨√m⟩² = 8.7. Summed over the polar modes, α is 13.27, and with a mean phonon of 34 meV the length √(ħ/2mω) is 3.6 Å. The polaron is bound by 736 meV, and its mass is 6200. With the band's anisotropy, the coupling adds to the polaron's mass, to first order, as α = 26.60 would in a round band. By direction and band, the masses run from about 0.90 to 230 or more, so one mass stands for them only roughly. The polaron's binding and mass count as no value, since so strongly coupled a carrier may well trap itself and hop, which a large polaron's model doesn't describe. Many carriers would lie further from the edge than the band was followed, so the conductivity mass and the polaron's mass are rough.", "Holes, at the zone-boundary point k = (0.5, 0.5, −0.5): the conductivity mass is 5.3, and α uses ⟨√m⟩² = 9.4. Summed over the polar modes, α is 13.53, and with a mean phonon of 35 meV the length √(ħ/2mω) is 3.4 Å. The polaron is bound by 789 meV, and its mass is 7400. With the band's anisotropy, the coupling adds to the polaron's mass, to first order, as α = 22.95 would in a round band. By direction and band, the masses run from about 1.7 to 170 or more, so one mass stands for them only roughly. The polaron's binding and mass count as no value, since so strongly coupled a carrier may well trap itself and hop, which a large polaron's model doesn't describe. Many carriers would lie further from the edge than the band was followed, so the conductivity mass and the polaron's mass are rough.", "Each band within 0.12 eV of an edge is calculated out to 0.4 Å⁻¹ from it, and interpolated smoothly between the calculated directions. The conductivity mass is from the carriers' mean squared speed in those bands, by Boltzmann's weights. Their kT is set to two fifths of the phonons' energy, so that a parabolic band's current would be carried at that energy.", "For the coupling and the range of masses, a band is taken as a parabola in each direction, which understates α and the polaron's mass where it flattens further out. Where it doesn't reach the phonons' energy, the parabola is fitted where it comes nearest to that, and is rough. In the coupling, a split-off band counts by its Boltzmann factor at 300 K, or is left out if it's over 0.04 eV away and flat in some direction. A polaron's mass is the conductivity mass times the factor that Feynman's whole solution gives for the ellipsoid that best fits its band."]}, "run_times": {"this_property": ["r²SCAN DFPT Γ-point phonons, permittivity and Born charges with their ground state (12 atoms, 100 k-points, further k-points of its own for the field's response): 56 s on 16 vCPUs (Intel Xeon).", "r²SCAN single point with band energies, 2 runs (12 atoms, 60 k-points): 7 s (bands at 189 k-points) and 10 s (bands at 393 k-points) on 16 vCPUs (AMD EPYC).", "r²SCAN single point with band energies (12 atoms, 60 k-points, bands at 1 k-point): 8 s on 4 vCPUs (Intel Xeon).", "r²SCAN single point with band energies (12 atoms, 60 k-points, bands at 393 k-points): 36 s on 4 vCPUs (Intel Xeon).", "Together these used 22 vCPU-minutes."]}}